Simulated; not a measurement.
{"formula": "Cu2AuAsSe4", "space_group": "I-42m", "property": "Seebeck coefficient against doping and temperature", "of": {"carriers": "holes"}, "method": {"name": "Boltzmann equation at a constant relaxation time, on HSE06's bands with spin–orbit coupling, as our own script fitted them to its levels and r²SCAN's", "program": "The DFT code and BoltzTraP2 26.3.1", "known_error": "In our tests on five undoped semimetals at 300 K, it had the wrong sign in two, and missed the measured coefficients by 8 to 79 μV/K, while it gave another, Fe₂VAl, a false gap of about 1 eV. In later tests with the DFT code on ScAs and WSi₂, whose bands overlap by over 1 eV, it had the right signs, and missed their small coefficients by up to 7 μV/K. Our only test on a doped crystal whose bands overlap by over 0.1 eV in r²SCAN was Cu₃SbSe₄, which is really a semiconductor, and there it missed measured coefficients by up to 370 μV/K."}, "notes": ["BoltzTraP2 interpolated the bands from 276 k-points that symmetry leaves distinct, and misses further points near the edges by about 2 meV.", "The undoped values hang on the gap, and the coefficient above all on the assumption that electrons and holes have the same relaxation time.", "Each mass is that of one parabolic band with as many holes and the same conductivity or Seebeck coefficient. Those are of the holes alone, and count the undoped crystal's own among them.", "The values without an axis are for grains of all orientations side by side.", "While one sign of carrier conducts, the coefficient depends on how the relaxation time changes with energy, and not on its length. The second set of values has scattering in proportion to the density of states, which in doped crystals missed measurements by more, nearly always falling short, and sometimes had the wrong sign.", "Doping only moves the Fermi level in the static crystal's bands, which is crude at 10²¹ per cm³. Phonon drag and polarons are left out, and whether the crystal can be so doped or so heated isn't calculated.", "The remaining notes are on the crystal's structure and ground state.", "r²SCAN puts Cu's and Ag's filled d levels too high, so such a compound's gap is typically 0.6 to 1.1 eV too narrow, and can close."], "caution": "Some of these results are doubtful; see the notes after them.", "structure": {"cell": {"a": 5.747, "c": 10.959}, "sites": [["Cu", "4d", 0, 0.5, 0.25], ["Au", "2a", 0, 0, 0], ["As", "2b", 0, 0, 0.5], ["Se", "8i", 0.2389, 0.2389, 0.3653]], "relaxed_in": "r²SCAN", "starting_structure": "a calculated one from the Alexandria database"}, "values": {"seebeck_coefficient_microvolt_per_K": null}, "ground_state": {"method": "r²SCAN", "program": "dft", "energy_above_hull_meV_per_atom": 67, "magnetic_order": "none"}, "notes_on_the_results": {"notes": ["The fit to HSE06's levels misses by more than our check allows. So the figures are only a guide, and aren't counted as this crystal's values.", "The bands are r²SCAN's, corrected by a fit to HSE06's own levels at 60 k-points. Near the edges the fit misses a point that is left out of it by about 33 meV, on average.", "The bands have next to no gap or overlap, against an overlap of 0.36 eV in r²SCAN with spin–orbit coupling. A narrow gap or an overlap can change much with the method, and these results with it. HSE06 was made self-consistent on a thin k-mesh, which can widen a narrow gap by about 0.05 eV.", "Within 0.3 eV of their top, the valence bands have maxima at a point near k = (0.03, 0, 0) (one valley, in one spin–orbit branch) and at a point near k = (0.06, 0, 0) (one valley, in one spin–orbit branch, 0.17 eV lower). Here k is in the reciprocal axes of the conventional cell. Near the valence band's top the fit misses one of HSE06's own levels by 73 meV, so a valley there may be only the fit's, and the holes' masses and coefficients may be well off. Near the conduction band's bottom the fit misses one of HSE06's own levels by 52 meV. Valleys with a barrier of under 15 meV between them count as one. Where the coupling parts the spins, a valley that is named for a point may lie beside it.", "If the real crystal has a gap, even HSE06 may leave it too narrow or closed, since the structure was relaxed without one, which can move the bonds that set it.", "The undoped crystal's own electrons and holes change the coefficient by 10 μV/K or more up to 10¹⁹ per cm³ at 300 K, up to 10²⁰ at 600 K and up to 10²⁰ at 900 K, and the second set's often at heavier doping and lower temperature too. Those values, of which some even have their sign reversed, hang on the gap, and on giving electrons and holes the same relaxation time.", "The highest power factor is sought among the dopings of 10¹⁷ to 10²¹ per cm³ that give the coefficient the carriers' own sign, and leave the Fermi level within 0.5 eV of the gap. At 600 and 900 K it is still rising at one of those limits. At 300 and 600 K its coefficient is under 100 μV/K in size, so the carriers' own conduction of heat would leave a poor thermoelectric."]}, "run_times": {"this_property": ["r²SCAN+SOC single point with band energies, 12 runs (8 atoms, 288 k-points): from 27 s (bands at 6 k-points) to 81 s (bands at 90 k-points) on 16 vCPUs, summing to 9.8 min.", "Gaussian-process model of a hybrid's correction to the bands, 5 runs: 2 to 5 s each on 4 vCPUs (AMD EPYC), summing to 16 s.", "HSE06+SOC single point with band energies, 4 runs (8 atoms, 3×3×3 k-mesh, light settings): from 72 s (bands at 12 k-points) to 4.0 min (bands at 18 k-points) on 16 vCPUs, summing to 10 min.", "BoltzTraP2, band interpolation and Boltzmann transport (8 atoms, 10 bands, 276 irreducible k-points): 9 s on 4 vCPUs (AMD EPYC).", "BoltzTraP2, band interpolation and search for valleys (8 atoms, 10 bands, 276 irreducible k-points): 9 s on 4 vCPUs (AMD EPYC).", "Together these used 5.3 vCPU-hours."]}}